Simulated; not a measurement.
{"formula": "Ca2SiO4", "space_group": "Pnma", "property": "phonon spectrum", "method": {"name": "harmonic phonons by finite displacements in r²SCAN", "program": "The DFT code for the forces and phonopy 4.13 for the interpolation, with our own scripts for the force constants and sums", "known_error": "In our tests of r²SCAN on insulators without moments, the highest optical frequency at Γ, without any longitudinal shift, was typically 1.3% from the measured one (91 crystals) and the entropy at 298 K 1.2% (62), with nine in ten within about 6 and 4%, but one soft polar mode was 30% too low."}, "notes": ["The force constants are from frozen waves at 12 distinct wavevectors, on a superlattice that is at least 13 Å across.", "The LO–TO splitting is from Born charges and ε∞ found by perturbation theory with r²SCAN.", "The optical frequencies at Γ are without the shift of the longitudinal modes.", "The sums over the modes are given whether or not the crystal survives to each temperature, and leave out anharmonicity and thermal expansion.", "An instability between the calculated wavevectors could be missed, as could a weak one to a uniform strain.", "The Debye temperature is that of a Debye spectrum with the same mean frequency, and can lie far from the usual one, which rests on the sound waves.", "The dispersion's lines are in the reciprocal axes of the conventional cell, and run from Γ up to the wave that doubles the primitive cell. A point with * is interpolated, which is least sure for the lowest branches, and can make a real mode imaginary. At ζ = 0 the longitudinal modes have their shift for that direction.", "Wavevectors q are in the reciprocal axes of the conventional cell.", "The remaining notes are on the crystal's structure and ground state.", "The gap in r²SCAN is typically 20 to 30% too narrow, by our tests."], "values": {"has_imaginary_modes": false, "highest_frequency_cm-1": 1014, "optical_frequencies_at_gamma_cm-1": [77, 115, 119, 131, 139, 148, 149, 175, 180, 182, 185, 189, 200, 201, 204, 206, 208, 214, 223, 239, 242, 250, 257, 258, 258, 265, 266, 266, 270, 274, 289, 295, 302, 302, 302, 304, 306, 310, 312, 318, 320, 323, 325, 366, 386, 392, 398, 403, 410, 414, 415, 431, 450, 484, 485, 507, 508, 519, 545, 549, 550, 551, 552, 561, 574, 811, 813, 814, 821, 839, 845, 845, 852, 860, 874, 885, 914, 927, 930, 931, 935], "highest_longitudinal_frequency_at_gamma_cm-1": 1014, "frequencies_at_zone_boundary_cm-1": {"q = (1/2, 0, 0)": [57, 57, 67, 67, 95, 95, 119, 119, 164, 164, 171, 171, 184, 184, 186, 186, 206, 206, 216, 216, 227, 227, 246, 246, 251, 251, 255, 255, 267, 267, 271, 271, 280, 280, 297, 297, 304, 304, 306, 306, 309, 309, 322, 322, 351, 351, 389, 389, 394, 394, 406, 406, 414, 414, 442, 442, 484, 484, 512, 512, 544, 544, 548, 548, 551, 551, 569, 569, 813, 813, 818, 818, 842, 842, 855, 855, 881, 881, 915, 915, 928, 928, 939, 939], "q = (0, 0, 1/2)": [91, 91, 109, 109, 117, 117, 129, 129, 143, 143, 153, 153, 160, 160, 189, 189, 208, 208, 223, 223, 232, 232, 237, 237, 239, 239, 252, 252, 256, 256, 269, 269, 273, 273, 280, 280, 288, 288, 295, 295, 308, 308, 324, 324, 326, 326, 374, 374, 403, 403, 423, 423, 450, 450, 466, 466, 496, 496, 496, 496, 517, 517, 527, 527, 555, 555, 575, 575, 815, 815, 820, 820, 843, 843, 864, 864, 864, 864, 868, 868, 948, 948, 996, 996], "q = (1/2, 0, 1/2)": [92, 92, 92, 92, 116, 116, 146, 146, 149, 149, 150, 150, 151, 151, 206, 206, 214, 214, 215, 215, 223, 223, 229, 229, 230, 230, 257, 257, 262, 262, 272, 272, 280, 280, 282, 282, 293, 293, 295, 295, 295, 295, 321, 321, 325, 325, 373, 373, 403, 403, 431, 431, 450, 450, 459, 459, 496, 496, 496, 496, 517, 517, 527, 527, 560, 560, 571, 571, 818, 818, 818, 818, 849, 849, 858, 858, 864, 864, 868, 868, 948, 948, 996, 996], "q = (1/2, 1/2, 0)": [96, 96, 96, 96, 126, 126, 126, 126, 160, 160, 160, 160, 196, 196, 196, 196, 207, 207, 207, 207, 230, 230, 230, 230, 251, 251, 251, 251, 272, 272, 272, 272, 282, 282, 282, 282, 300, 300, 300, 300, 318, 318, 318, 318, 361, 361, 361, 361, 404, 404, 404, 404, 428, 428, 428, 428, 505, 505, 505, 505, 544, 544, 544, 544, 560, 560, 560, 560, 816, 816, 816, 816, 838, 838, 838, 838, 914, 914, 914, 914, 929, 929, 929, 929], "q = (0, 1/2, 0)": [97, 97, 107, 107, 115, 115, 142, 142, 144, 144, 164, 164, 180, 180, 199, 199, 204, 204, 218, 218, 227, 227, 230, 230, 251, 251, 261, 261, 270, 270, 271, 271, 275, 275, 287, 287, 300, 300, 304, 304, 314, 314, 319, 319, 350, 350, 367, 367, 400, 400, 410, 410, 419, 419, 434, 434, 500, 500, 515, 515, 542, 542, 546, 546, 558, 558, 561, 561, 813, 813, 818, 818, 836, 836, 838, 838, 913, 913, 915, 915, 927, 927, 933, 933], "q = (1/2, 1/2, 1/2)": [104, 104, 104, 104, 149, 149, 149, 149, 162, 162, 162, 162, 189, 189, 189, 189, 211, 211, 211, 211, 222, 222, 222, 222, 244, 244, 244, 244, 253, 253, 253, 253, 280, 280, 280, 280, 294, 294, 294, 294, 316, 316, 316, 316, 340, 340, 340, 340, 431, 431, 431, 431, 448, 448, 448, 448, 497, 497, 497, 497, 517, 517, 517, 517, 562, 562, 562, 562, 818, 818, 818, 818, 846, 846, 846, 846, 883, 883, 883, 883, 967, 967, 967, 967], "q = (0, 1/2, 1/2)": [105, 105, 122, 122, 145, 145, 150, 150, 152, 152, 160, 160, 178, 178, 196, 196, 205, 205, 215, 215, 218, 218, 227, 227, 244, 244, 250, 250, 251, 251, 254, 254, 278, 278, 278, 278, 289, 289, 296, 296, 316, 316, 320, 320, 339, 339, 342, 342, 426, 426, 439, 439, 439, 439, 454, 454, 495, 495, 499, 499, 514, 514, 519, 519, 558, 558, 566, 566, 816, 816, 819, 819, 838, 838, 855, 855, 882, 882, 884, 884, 964, 964, 969, 969]}, "dispersion_cm-1": {"(ζ, 0, 0)": {"ζ = 0": [0, 0, 0, 77, 117, 119, 131, 139, 148, 149, 175, 180, 182, 185, 189, 200, 201, 204, 206, 208, 223, 238, 239, 242, 250, 257, 258, 258, 266, 266, 270, 270, 274, 289, 295, 302, 302, 302, 306, 310, 312, 314, 318, 320, 325, 363, 386, 392, 396, 398, 403, 410, 414, 415, 431, 451, 484, 485, 507, 519, 538, 545, 549, 550, 552, 552, 561, 574, 811, 813, 816, 821, 839, 845, 852, 860, 874, 885, 914, 915, 927, 931, 935, 942], "ζ = 1/4*": [30, 34, 49, 75, 99, 111, 132, 133, 146, 165, 172, 176, 179, 182, 187, 201, 204, 205, 210, 214, 221, 236, 241, 245, 250, 255, 255, 257, 266, 268, 269, 272, 273, 295, 295, 295, 300, 303, 304, 308, 310, 312, 321, 324, 334, 361, 387, 392, 393, 397, 404, 409, 414, 415, 435, 448, 484, 484, 509, 517, 540, 545, 548, 550, 550, 552, 564, 573, 812, 813, 816, 820, 840, 844, 852, 858, 876, 884, 914, 915, 927, 930, 936, 941], "ζ = 1/2": [57, 57, 67, 67, 95, 95, 119, 119, 164, 164, 171, 171, 184, 184, 186, 186, 206, 206, 216, 216, 227, 227, 246, 246, 251, 251, 255, 255, 267, 267, 271, 271, 280, 280, 297, 297, 304, 304, 306, 306, 309, 309, 322, 322, 351, 351, 389, 389, 394, 394, 406, 406, 414, 414, 442, 442, 484, 484, 512, 512, 544, 544, 548, 548, 551, 551, 569, 569, 813, 813, 818, 818, 842, 842, 855, 855, 881, 881, 915, 915, 928, 928, 939, 939]}, "(0, ζ, 0)": {"ζ = 0": [0, 0, 0, 77, 115, 119, 131, 139, 148, 149, 175, 180, 182, 186, 189, 200, 201, 204, 208, 214, 221, 223, 239, 242, 250, 258, 258, 265, 266, 266, 266, 270, 274, 289, 295, 302, 302, 302, 304, 306, 310, 312, 318, 323, 325, 366, 385, 386, 392, 398, 403, 410, 414, 415, 431, 450, 485, 507, 508, 519, 534, 545, 549, 550, 551, 552, 561, 574, 811, 813, 814, 821, 839, 845, 845, 860, 874, 885, 914, 927, 930, 931, 935, 943], "ζ = 1/4*": [50, 57, 89, 98, 113, 117, 122, 133, 151, 160, 175, 177, 188, 190, 190, 192, 204, 205, 211, 211, 214, 225, 226, 241, 250, 255, 259, 261, 264, 271, 271, 273, 279, 283, 292, 299, 300, 302, 305, 307, 308, 308, 319, 321, 338, 366, 369, 376, 395, 405, 406, 410, 415, 420, 427, 445, 486, 508, 510, 518, 537, 546, 546, 548, 551, 556, 560, 570, 812, 814, 815, 820, 838, 839, 840, 850, 891, 897, 918, 924, 929, 930, 932, 939], "ζ = 1/2": [97, 97, 107, 107, 115, 115, 142, 142, 144, 144, 164, 164, 180, 180, 199, 199, 204, 204, 218, 218, 227, 227, 230, 230, 251, 251, 261, 261, 270, 270, 271, 271, 275, 275, 287, 287, 300, 300, 304, 304, 314, 314, 319, 319, 350, 350, 367, 367, 400, 400, 410, 410, 419, 419, 434, 434, 500, 500, 515, 515, 542, 542, 546, 546, 558, 558, 561, 561, 813, 813, 818, 818, 836, 836, 838, 838, 913, 913, 915, 915, 927, 927, 933, 933]}, "(0, 0, ζ)": {"ζ = 0": [0, 0, 0, 77, 115, 119, 131, 139, 149, 149, 175, 180, 182, 185, 189, 200, 201, 204, 206, 211, 214, 223, 239, 242, 250, 257, 258, 258, 265, 266, 266, 270, 274, 295, 302, 302, 302, 304, 305, 306, 310, 312, 320, 323, 325, 366, 366, 392, 398, 403, 410, 413, 414, 415, 445, 450, 484, 485, 508, 509, 519, 549, 550, 551, 552, 561, 574, 578, 811, 813, 814, 821, 839, 845, 845, 852, 860, 874, 885, 922, 927, 930, 935, 1014], "ζ = 1/4": [73, 76, 79, 107, 117, 120, 127, 139, 140, 147, 156, 161, 161, 184, 188, 195, 202, 203, 209, 216, 224, 225, 236, 246, 246, 247, 249, 249, 265, 266, 266, 267, 271, 288, 292, 293, 296, 298, 300, 302, 304, 313, 323, 324, 330, 336, 366, 392, 398, 400, 419, 430, 433, 433, 445, 457, 487, 488, 502, 503, 519, 528, 541, 542, 555, 560, 573, 577, 813, 815, 815, 822, 841, 843, 849, 855, 862, 871, 879, 892, 936, 945, 965, 1010], "ζ = 1/2": [91, 91, 109, 109, 117, 117, 129, 129, 143, 143, 153, 153, 160, 160, 189, 189, 208, 208, 223, 223, 232, 232, 237, 237, 239, 239, 252, 252, 256, 256, 269, 269, 273, 273, 280, 280, 288, 288, 295, 295, 308, 308, 324, 324, 326, 326, 374, 374, 403, 403, 423, 423, 450, 450, 466, 466, 496, 496, 496, 496, 517, 517, 527, 527, 555, 555, 575, 575, 815, 815, 820, 820, 843, 843, 864, 864, 864, 864, 868, 868, 948, 948, 996, 996]}}, "density_of_states": {"bin_width_cm-1": 100, "percent_of_modes": [3, 17, 27, 12, 12, 12, 0, 0, 13, 6, 0]}, "mean_frequency_cm-1": 415, "mean_frequency_by_element_cm-1": {"Ca": 230, "Si": 581, "O": 466}, "debye_temperature_of_the_mean_frequency_K": 796, "widest_gap_cm-1": 233, "branch_groups": [{"branches": 56, "range_cm-1": [0, 466], "kinetic_energy_percent": {"O": 50, "Ca": 42}}, {"branches": 12, "range_cm-1": [484, 578], "kinetic_energy_percent": {"O": 80, "Si": 17}}, {"branches": 4, "range_cm-1": [811, 822], "kinetic_energy_percent": {"O": 96}}, {"branches": 12, "range_cm-1": [836, 1014], "kinetic_energy_percent": {"O": 55, "Si": 44}}], "zero_point_energy_meV_per_atom": 77.2, "vibrational_free_energy_meV_per_atom": {"50 K": 77, "100 K": 76, "200 K": 69, "298 K": 55, "600 K": -22, "1000 K": -179}, "vibrational_entropy_J_per_K_mol_atoms": {"50 K": 0.7, "100 K": 3.4, "200 K": 10.6, "298 K": 17.0, "600 K": 31.3, "1000 K": 43.2}, "isochoric_heat_capacity_J_per_K_mol_atoms": {"50 K": 1.9, "100 K": 6.8, "200 K": 13.9, "298 K": 17.9, "600 K": 22.5, "1000 K": 24.0}, "isochoric_specific_heat_at_298_K_J_per_g_K": 0.726, "mean_on_site_force_constant_N_per_m": {"Ca": 148, "Si": 721, "O": 261}, "rms_displacement_along_one_axis_at_298_K_Å": {"Ca": 0.081, "Si": 0.067, "O": 0.083}, "rms_displacement_along_one_axis_at_0_K_Å": {"Ca": 0.047, "Si": 0.042, "O": 0.056}, "rms_displacement_by_axis_at_298_K_Å": {"Ca": {"a": 0.086, "b": 0.078, "c": 0.079}, "Si": {"a": 0.072, "b": 0.069, "c": 0.06}, "O": {"a": 0.088, "b": 0.083, "c": 0.079}}}, "measured": ["The measured heat capacity is 18.13 J/(K·mol of atoms), at 298 K (assessed by Robie and Hemingway, U.S. Geological Survey Bulletin 2131, 1995).", "The measured standard entropy is 17.21 J/(K·mol of atoms), at 298 K (assessed by Robie and Hemingway, U.S. Geological Survey Bulletin 2131, 1995).", "A measured heat capacity is at constant pressure, and so tends to lie above one at constant volume. It also includes any share of the spins and of the conduction electrons.", "A measured entropy includes any share of the spins and of the conduction electrons, and what expansion adds, which a value at a fixed volume leaves out.", "Measured: heat capacity 126.8 J/(mol K) (γ, 298 K).", "Measured: heat capacity 30.27 cal/(mol K) (γ, 298 K).", "Measured: heat capacity 30.27 cal/(mol K), or 18.09 J/(K·mol of atoms) (γ, 298 K).", "Measured: standard entropy 120.5 J/(mol K) (γ, 298.15 K).", "Measured: standard entropy 120.5 J/(mol K), or 17.21 J/(K·mol of atoms) (298.15 K, evaluated compilation)."], "structure": {"cell": {"a": 11.206, "b": 6.748, "c": 5.075}, "sites": [["Ca", "4a", 0, 0, 0], ["Ca", "4c", 0.2193, 0.25, 0.4903], ["Si", "4c", 0.4036, 0.25, 0.9272], ["O", "4c", 0.0391, 0.25, 0.7028], ["O", "4c", 0.4073, 0.25, 0.2475], ["O", "8d", 0.1623, 0.5555, 0.297]], "relaxed_in": "r²SCAN", "starting_structure": "a measured one from the Crystallography Open Database"}, "ground_state": {"method": "r²SCAN", "program": "dft", "energy_above_hull_meV_per_atom": 0, "magnetic_order": "none"}, "notes_on_the_results": {"notes": ["The zone's boundary is listed only where a wave doubles the cell. The softest mode there has 49% of its kinetic energy on Ca, 36% on O and 16% on Si, and moves the atoms mostly along b."]}, "run_times": {"this_property": ["r²SCAN single point (28 atoms, 32 k-points): 25 s on 4 vCPUs (AMD EPYC).", "r²SCAN single point, 162 runs: from 7 s (28 atoms, 32 k-points) to 52 s (112 atoms, 8 k-points) on 16 vCPUs, summing to 60 min.", "r²SCAN DFPT permittivity and Born charges with their ground state (28 atoms, 24 k-points, further k-points of its own for the field's response): 17 s on 16 vCPUs (AMD EPYC).", "phonopy, phonon spectrum and thermal properties from given force constants (28 atoms): 7 s on 4 vCPUs (AMD EPYC).", "phonopy, phonon density of states from given force constants (28 atoms): 4 s on 4 vCPUs (AMD EPYC).", "phonopy, phonon dispersion from given force constants (28 atoms): 2 s on 4 vCPUs (AMD EPYC).", "Together these used 16 vCPU-hours."]}}